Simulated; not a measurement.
{"formula": "CsSmCdTe3", "space_group": "Cmcm", "property": "lattice thermal conductivity", "of": {"temperature_K": 600}, "method": {"name": "the phonons' Boltzmann equation with three-phonon, four-phonon and isotope scattering, and wave-like tunnelling between branches, on forces from r²SCAN+rVV10", "program": "Our DFT code, phono3py 4.13 and FourPhonon 1.3, with our own scripts for the force constants", "known_error": "In our tests near 300 K, some in PBEsol, crystals that were too anharmonic for this method or had imaginary modes came out at 0.3 to 4 times the measured value."}, "notes": ["An element's sites are numbered in the order in which the structure lists them.", "Wavevectors q are in the reciprocal axes of the conventional cell. After ≡ comes the shortest equivalent one.", "Our tests of these vibrations against measurement had no crystal with a partly filled 4f shell in the core.", "The values leave out spin–orbit coupling.", "The remaining notes are on the crystal's structure and ground state.", "Sm is calculated as trivalent, with its 4f electrons held in the core, so their moment and levels are left out. Its PAW file is pslibrary's, regenerated with an added f projector that was set by agreement with VASP.", "Sm's empty 4f level may really lie below the conduction band, and narrow the gap.", "The gap in r²SCAN+rVV10 is typically 20 to 30% too narrow, by our tests.", "With spin–orbit coupling a gap in r²SCAN+rVV10 is usually too narrow, so it needn't be nearer the real one than the gap without.", "The ground state's values with spin–orbit coupling are our DFT code's without it, plus the changes that VASP finds in r²SCAN, since our DFT code can't add it with our PAW files that hold 4f electrons in the core."], "caution": "Some of these results are doubtful; see the notes after them.", "values": {"conductivity_W_per_m_K": null}, "structure": {"cell": {"a": 4.546, "b": 16.725, "c": 11.901}, "sites": [["Cs", "4c", 0, 0.2521, 0.25], ["Sm", "4a", 0, 0, 0], ["Cd", "4c", 0, 0.5403, 0.25], ["Te", "4c", 0, 0.9352, 0.25], ["Te", "8f", 0, 0.3734, 0.5489]], "relaxed_in": "r²SCAN+rVV10", "starting_structure": "a measured one from the Crystallography Open Database"}, "ground_state": {"method": "r²SCAN+rVV10", "program": "our DFT code", "energy_above_hull_meV_per_atom": 0, "magnetic_order_without_4f_moments": "none"}, "notes_on_the_results": {"notes": ["The conductivity isn't settled, since in displacements as large as thermal motion's at 600 K the cubic forces are 31.8% of the harmonic ones, and we trust force constants of the lattice at rest only up to 30%. Its phonons' widths are on average 5.5% of their frequencies. The fitted force constants give no imaginary phonon.", "The solution itself came to 0.49 W/(m K), as a mean over directions. That and the figures below may be far off, and count as no values. In our tests, crystals that were too anharmonic mostly came out at 0.4 to 0.9 times their measured conductivities, but CuI at 4 times. The force constants were fitted to the forces in 118 randomly displaced supercells, with Born charges found by perturbation theory in our DFT code with r²SCAN.", "By direction, the solution came to 0.72 W/(m K) along a, 0.24 along b and 0.51 along c.", "The heat capacity is 1.09 MJ/(m³ K). In displacements as large as classical thermal motion's, the cubic forces are 32% of the harmonic ones. The strongest bonds set that figure, which says little of a loosely held atom. Over all the modes, most of which carry little heat, the phonons' widths are on average 5.5% of their frequencies. Four-phonon collisions make 22% of the scattering of those that carry the heat.", "Half of the heat is carried by phonons below 29 cm⁻¹, and nine tenths below 79, in a spectrum that reaches 170. Half is carried by free paths of over 6.8 nm, in modes that hold 2.3% of the heat capacity. Half is carried by phonons that are faster than 1.3 km/s, and half by those that live longer than 5.3 ps. These medians follow whichever modes still carry the heat, so more scattering can raise them. Those figures are of the mean over directions. In the worst one, half of the heat is carried by modes that hold 0.58% of the heat capacity, and the carriers' velocities have a median component that way of 0.72 km/s, and their lifetimes a median of 6.9 ps. In the best, those are 1.5%, 1.1 km/s and 5.4 ps.", "By frequency, in steps of 20 cm⁻¹ from zero, the shares of the heat are 28, 40, 15, 8, 3 and 2%, with 4% above 120. By branch, counted from the lowest at each wavevector, the first 6 carry 18, 18, 21, 8, 7 and 2%, and the other 30 together 26%.", "These are the 8 modes with the largest shares of the heat on this mesh of 750 wavevectors, each with its number of equivalent wavevectors, its frequency, speed and lifetime, and their joint share: branch 3 at q = (1/15, 0, 0), ×2, 14 cm⁻¹, 2.8 km/s, 39 ps, 3.7%; branch 2 at q = (1/15, 0, 1/5), ×4, 14 cm⁻¹, 1.8 km/s, 22 ps, 1.5%; branch 3 at q = (1/15, 1/5, 0), ×4, 17 cm⁻¹, 2.7 km/s, 10 ps, 1.4%; branch 4 at q = (2/15, 1/5, 1/5), ×8, 33 cm⁻¹, 2.4 km/s, 7.6 ps, 1.3%; branch 3 at q = (0, 1/5, 0), ×2, 8 cm⁻¹, 2.1 km/s, 35 ps, 1.3%; branch 3 at q = (0, 0, 1/5), ×2, 18 cm⁻¹, 2.7 km/s, 13 ps, 1.3%; branch 2 at q = (1/15, 1/5, 1/5), ×8, 15 cm⁻¹, 1.7 km/s, 12 ps, 1.3%; branch 3 at q = (1/15, 1/5, 1/5), ×8, 23 cm⁻¹, 2.3 km/s, 6.3 ps, 1.2%. The modes nearest Γ also stand for the longer waves that the mesh misses, so their shares, and those of the lowest frequencies, depend on the mesh. The four-phonon rates are sampled at random, so the lifetime and share of a mode that is scattered mostly that way can be far off.", "It would be 25% higher without four-phonon scattering, the same with one isotope of each element, and the same by relaxation times, which treat every collision as resisting the flow. Tunnelling between modes gives 21% of it, or 0.10 W/(m K), which is left out of the shares of the heat above. Our own correction for the longest sound waves, which phono3py's mesh samples poorly, gives 7% of the conductivity. In grains of 100 nm, whose walls scatter every phonon, it is 0.44 W/(m K), or 90% as much. That includes 0.10 W/(m K) of tunnelling, which was calculated again with the walls' scattering added to the modes' widths. Of the heat in those grains, tunnelling aside, half is carried below 32 cm⁻¹ and nine tenths below 80, and the lowest three branches carry 52%. With tunnelling, the conductivity within such a grain is 0.64 W/(m K) along a, 0.22 along b and 0.47 along c. Tunnelling isn't calculated again for the mean values without four-phonon scattering and with one isotope of each element, but is held at 0.10 W/(m K).", "By the fitted force constants, the lowest optical mode at Γ is 27 cm⁻¹, with 43% of its kinetic energy on Te (32% on Te2 and 11% on Te1), 29% on Sm and 27% on Cs; and the lowest mode of the waves that double the cell, at the zone-boundary point q = (1, 0, 0) ≡ (0, 1, 0), is 16 cm⁻¹, moving the atoms mostly along c, with 53% of its kinetic energy on Te (29% on Te2 and 24% on Te1), 28% on Sm and 15% on Cd. Under 40 cm⁻¹ the fit can be off by tens of cm⁻¹, and can hide a weak instability. A mode can be low because its atoms are heavy, so these shares needn't show which atom is held most loosely.", "At 600 K its phonons are strongly damped. Heat then also shifts their frequencies, which is left out, and can change the value by a third or more. The 4f levels of Sm, which scatter phonons and hold heat in a real crystal, are left out.", "A separate calculation of its harmonic spectrum, by frozen waves, found no imaginary mode at its own wavevectors.", "The remaining notes are on the crystal's structure and ground state.", "The ground state's band edges weren't searched for again with spin–orbit coupling, so its gap with that may be too wide."]}, "run_times": {"this_property": ["Drawing of randomly displaced supercells: 1 s on 4 vCPUs (Intel Xeon).", "Our DFT code, r²SCAN+rVV10 single point, 122 runs: from 14 s (48 atoms, 4 k-points) to 70 s (60 atoms, 8 k-points) on 16 vCPUs, summing to 50 min.", "Our DFT code, r²SCAN DFPT permittivity and Born charges with their ground state (12 atoms, 48 k-points, 256-point k-mesh for the field's response in a reduced basis): 5.4 min on 16 vCPUs (AMD EPYC).", "phono3py and FourPhonon, phonon Boltzmann transport with three-phonon scattering and randomly sampled four-phonon processes, after a fit of force constants to given forces (12 atoms, 750 three-phonon q-points): 4.8 min on 16 vCPUs (Intel Xeon).", "Together these used 16 vCPU-hours."]}}